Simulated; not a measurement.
{"formula": "MgGa2Al", "space_group": "Pnma", "property": "relaxed structure and formation energy", "method": {"name": "r²SCAN", "program": "dft", "known_error": "On alloys and other crystals with few anions or none in our tests, it missed measured formation enthalpies by 0.05 eV per atom and volumes by 1.5% on average. Its competing phases and elements may have used any of our builds. Put on one zero, their energies agreed within 0.13 meV per atom in nine of ten, but about one magnetic run in fifty ended in another state."}, "notes": ["A learned potential took the relaxation's first steps, and DFT finished it. No distortion of lower symmetry was looked for, except any that an order of spins or orbitals brings, so the crystal may be unstable against one.", "The hull is built from a list of measured and predicted phases of these elements, in the same method. Most of those were relaxed by a learned potential and then loosely by DFT, which in a few left the potential's cell as it was.", "The states at the Fermi level are averaged over about 0.1 eV.", "A label such as Ga1 counts that element's sites, in the structure's order.", "The formation energy is relative to hcp Mg, α-Ga and fcc Al.", "Our list of phases has no other structure of this formula, so none was compared."], "values": {"formation_energy_eV_per_atom": -0.06, "energy_above_hull_meV_per_atom": 52, "cohesive_energy_eV_per_atom": 2.8, "band_gap_eV": 0.0, "states_at_fermi_level_per_eV_per_atom": 0.3, "unenhanced_sommerfeld_coefficient_mJ_per_K2_per_mol_of_atoms": 0.71, "density_g_per_cm3": 4.39, "volume_Å3_per_atom": 18.04, "magnetic_order": "none", "dimensions_of_bonding": 3, "is_polar": false, "nearest_neighbours_Å": {"Ga–Ga": 2.56, "Ga–Al": 2.6, "Mg–Ga": 2.87}, "neighbours": {"Mg": "7 Ga at 2.87 to 2.96 Å and 5 Al (1 at 3.04, 2 at 3.19 and 2 at 3.29 Å)", "Ga1": "3 Ga (1 at 2.56 and 2 at 2.73 Å), 2 Al at 2.60 and 2.91 Å and 4 Mg (2 at 2.87 and 2 at 2.94 Å)", "Ga2": "3 Ga (1 at 2.56 and 2 at 2.73 Å), 3 Al (2 at 2.68 and 1 at 2.83 Å) and 3 Mg (1 at 2.88 and 2 at 2.96 Å)", "Al": "5 Ga at 2.60 to 2.91 Å, 2 Al at 2.82 Å and 5 Mg (1 at 3.04, 2 at 3.19 and 2 at 3.29 Å) [cuboctahedron]"}, "shortest_distances_of_other_pairs_Å": {"Mg–Mg": 3.77}, "lowest_mixture_of_other_formulas": [{"formula": "MgGa2", "space_group": "P6_3/mmc", "share_of_atoms": 0.75, "formation_energy_eV_per_atom": -0.149, "structure_is_from": "the Materials Project"}, {"formula": "Al", "share_of_atoms": 0.25}], "energy_above_that_mixture_meV_per_atom": 52}, "structure": {"cell": {"a": 7.153, "b": 4.04, "c": 9.988}, "sites": [["Mg", "4c", 0.2548, 0.25, 0.1908], ["Ga", "4c", 0.0413, 0.25, 0.8342], ["Ga", "4c", 0.2976, 0.25, 0.4775], ["Al", "4c", 0.4319, 0.25, 0.9142]], "relaxed_in": "r²SCAN", "before_relaxation": {"source": "a calculated one from the Alexandria database", "space_group": "Pnma", "cell": {"a": 6.96, "b": 4.285, "c": 10.079}, "sites": [["Mg", "4c", 0.2424, 0.25, 0.1861], ["Ga", "4c", 0.0553, 0.25, 0.8298], ["Ga", "4c", 0.3051, 0.25, 0.474], ["Al", "4c", 0.4399, 0.25, 0.9185]]}}, "notes_on_the_results": {"notes": ["The relaxed crystal is itself among the listed phases, one from Alexandria.", "No moments survive from a start with parallel spins."]}, "run_times": {"relaxation_and_ground_state": ["The learned potential PET-MAD, first guess at the structure, which DFT may not use (16 atoms): 16 s on 4 vCPUs (AMD EPYC).", "r²SCAN single point (16 atoms, 36 k-points, spin-polarised): 3 s on one H100 GPU.", "r²SCAN single point, 3 runs (16 atoms): from 12 s (120 k-points, light settings) to 43 s (320 k-points) on 4 vCPUs, summing to 74 s.", "r²SCAN relaxation (16 atoms, 144 k-points, 8 steps): 33 s on 4 vCPUs (AMD EPYC 9R45).", "r²SCAN relaxation (16 atoms, 320 k-points, 6 steps): 27 s on 16 vCPUs (Intel Xeon).", "r²SCAN single point with band energies (16 atoms, 168 k-points, bands at 162 k-points): 8 s on 16 vCPUs (AMD EPYC).", "Together these used 18 vCPU-minutes and 3 s of an H100."]}}